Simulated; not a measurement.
{"formula": "Y2Pt3P", "space_group": "Fmmm", "property": "Bader charges", "method": {"name": "r²SCAN, with Bader's analysis of the density", "program": "our DFT code", "known_error": "In our tests on over 100 crystals, our DFT code's and VASP's mean charges of an element differed by 0.01 e in the median, and by about 0.3 e at most, in perchlorates, where our DFT code's match a calculation with all the electrons."}, "notes": ["A Bader charge is not an oxidation state: in a salt it's usually smaller, and in an alloy it also counts how the atoms share the space.", "Our own script averages the atoms' charges, and gives any maximum of the density on a bond between two like atoms of a non-metal or metalloid to those atoms.", "Electrons between the atoms, as in an electride, count as an atom's unless the density has a maximum there.", "The values leave out spin–orbit coupling."], "values": {"mean_charges_e": {"Y": 1.89, "Pt": -1.1, "P": -0.49}, "mean_basin_volumes_Å3": {"Y": 14.5, "Pt": 23.9, "P": 18.3}}, "structure": {"cell": {"a": 7.549, "b": 8.525, "c": 14.795}, "sites": [["Y", "8f", 0.25, 0.25, 0.25], ["Y", "8g", 0.2368, 0, 0], ["Pt", "8i", 0, 0, 0.1767], ["Pt", "16m", 0, 0.235, 0.412], ["P", "8i", 0, 0, 0.3343]], "relaxed_in": "r²SCAN", "starting_structure": "a calculated one from the Alexandria database"}, "ground_state": {"method": "r²SCAN", "program": "our DFT code", "energy_above_hull_meV_per_atom": 69, "magnetic_order": "none"}, "run_times": {"this_property": ["Our DFT code, r²SCAN single point with Bader charges (12 atoms, 384 k-points): 10 s on 16 vCPUs (AMD EPYC)."]}}